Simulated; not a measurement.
{"formula": "CaSc4Rh5", "space_group": "P4/mmm", "property": "relaxed structure and formation energy", "method": {"name": "r²SCAN", "program": "dft", "known_error": "On alloys and other crystals with few anions or none in our tests, it missed measured formation enthalpies by 0.05 eV per atom and volumes by 1.5% on average. Its competing phases and elements may have used one too. Put on one zero, their energies agreed within 0.13 meV per atom in nine of ten, but about one magnetic run in fifty ended in another state."}, "notes": ["A learned potential took the relaxation's first steps, and DFT finished it. No distortion of lower symmetry was looked for, except any that an order of spins or orbitals brings, so the crystal may be unstable against one.", "The hull is built from a list of measured and predicted phases of these elements, in the same method. Most of those were relaxed by a learned potential and then loosely by DFT, which in a few left the potential's cell as it was.", "In our tests the cohesive energies of 22 transition metals missed by 0.4 eV per atom on average, and a compound carries its elements' errors in proportion.", "The states at the Fermi level are averaged over about 0.1 eV.", "A label such as Sc1 counts that element's sites, in the structure's order.", "The formation energy is relative to fcc Ca, hcp Sc (ferromagnetic in r²SCAN, unlike the real metal; the moments lower that metal by about 40 meV per Sc atom) and fcc Rh.", "Our list of phases has no other structure of this formula, so none was compared."], "structure": {"cell": {"a": 3.229, "c": 16.44}, "sites": [["Ca", "1a", 0, 0, 0], ["Sc", "2g", 0, 0, 0.2059], ["Sc", "2g", 0, 0, 0.4021], ["Rh", "1d", 0.5, 0.5, 0.5], ["Rh", "2h", 0.5, 0.5, 0.1189], ["Rh", "2h", 0.5, 0.5, 0.3074]], "relaxed_in": "r²SCAN", "before_relaxation": {"source": "a calculated one from the Open Quantum Materials Database", "space_group": "P4/mmm", "cell": {"a": 3.237, "c": 16.509}, "sites": [["Ca", "1a", 0, 0, 0], ["Sc", "2g", 0, 0, 0.2066], ["Sc", "2g", 0, 0, 0.4023], ["Rh", "1d", 0.5, 0.5, 0.5], ["Rh", "2h", 0.5, 0.5, 0.1186], ["Rh", "2h", 0.5, 0.5, 0.3074]]}}, "values": {"formation_energy_eV_per_atom": -0.941, "energy_above_hull_meV_per_atom": 0, "cohesive_energy_eV_per_atom": 5.48, "band_gap_eV": 0.0, "states_at_fermi_level_per_eV_per_atom": 0.28, "unenhanced_sommerfeld_coefficient_mJ_per_K2_per_mol_of_atoms": 0.67, "density_g_per_cm3": 7.12, "volume_Å3_per_atom": 17.14, "magnetic_order": "none", "dimensions_of_bonding": 3, "is_polar": false, "nearest_neighbours_Å": {"Sc–Rh": 2.69, "Ca–Rh": 3.01}, "neighbours": {"Ca": "8 Rh at 3.01 Å, 4 Ca at 3.23 Å and 2 Sc at 3.39 Å", "Sc1": "8 Rh (4 at 2.69 and 4 at 2.83 Å), 5 Sc at 3.23 Å and 1 Ca at 3.39 Å", "Sc2": "8 Rh (4 at 2.76 and 4 at 2.79 Å) and 6 Sc (1 at 3.22 and 5 at 3.23 Å)", "Rh1": "8 Sc at 2.79 Å and 6 Rh (2 at 3.17 and 4 at 3.23 Å)", "Rh2": "4 Sc at 2.69 Å, 4 Ca at 3.01 Å and 5 Rh (1 at 3.10 and 4 at 3.23 Å)", "Rh3": "8 Sc (4 at 2.76 and 4 at 2.83 Å) and 6 Rh (1 at 3.10, 1 at 3.17 and 4 at 3.23 Å)"}, "lowest_mixture_of_other_formulas": [{"formula": "ScRh", "space_group": "Pm-3m", "share_of_atoms": 0.8, "formation_energy_eV_per_atom": -1.075, "structure_is_from": "the Materials Project"}, {"formula": "CaRh2", "space_group": "P6_3/mmc", "share_of_atoms": 0.113, "formation_energy_eV_per_atom": -0.448, "structure_is_by_analogy": true}, {"formula": "Ca5Rh2", "space_group": "C2/c", "share_of_atoms": 0.087, "formation_energy_eV_per_atom": -0.333, "structure_is_from": "Alexandria"}], "energy_above_that_mixture_meV_per_atom": -2}, "notes_on_the_results": {"notes": ["The relaxed crystal is itself among the listed phases, one from OQMD.", "No lower state came from starting with parallel spins."]}, "run_times": {"relaxation_and_ground_state": ["The learned potential PET-MAD, first guess at the structure, which DFT may not use (10 atoms): 12 s on 4 vCPUs (AMD EPYC).", "r²SCAN single point, 5 runs (10 atoms): from 13 s (256 k-points, light settings) to 21 s (256 k-points, spin-polarised, light settings) on 4 vCPUs (AMD EPYC), summing to 90 s.", "r²SCAN relaxation (10 atoms, 256 k-points, 5 steps): 11 s on 16 vCPUs (AMD EPYC).", "r²SCAN single point with band energies (10 atoms, 288 k-points, bands at 145 k-points): 12 s on 16 vCPUs (AMD EPYC).", "Together these used 13 vCPU-minutes."]}}